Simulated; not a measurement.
{"formula": "MnWF6", "space_group": "R-3", "property": "electronic permittivity and Born charges", "method": {"name": "HSE06 perturbation theory, with the ions held, on the structure from r²SCAN+U (U = 1.7 eV on Mn and 3 eV on W), in its magnetic order", "program": "dft", "known_error": "In our tests of HSE06 on 15 magnetic insulators, beside four in which it gave no value or didn't finish, the electronic permittivity was typically 6% from the measured one, and no crystal's mean error was much over 10%, except in two compounds of Eu, whose values were 20 and 51% too high, but no tested crystal had a moment on a 4d or 5d metal."}, "notes": ["The indices and the reflectance, at normal incidence, hold well below the gap and above the vibrations, and the polarisability is by Clausius and Mossotti's relation. A single permittivity is a mean over directions, and the single index and the reflectance follow from the mean electronic permittivity. The principal indices are listed lowest first, and the birefringence is their spread.", "Tensors have x along a and y in the plane of a and b, and a Born tensor is that of the atom at its site's listed position, with a row for each direction of the field.", "The structure's stability wasn't tested in HSE06.", "The values leave out spin–orbit coupling.", "The remaining notes are on the crystal's structure and ground state.", "The gap in r²SCAN+U may be too narrow, but a U on Mo or W can also open a gap in a crystal that is really a metal.", "The magnetic orders were compared without spin–orbit coupling, which is strong on W, and can change which is lowest.", "r²SCAN+U can choose the wrong magnetic order, or give one to a crystal that really has none."], "values": {"electronic_permittivity": 2.34, "refractive_index": 1.53, "principal_refractive_indices": [1.522, 1.522, 1.548], "birefringence": 0.025, "reflectance_below_the_gap": 0.044, "electronic_polarisability_Å3_per_formula_unit": 8.47, "electronic_permittivity_tensor": [[2.32, 0, 0], [0, 2.32, 0], [0, 0, 2.4]], "born_charges_e": [{"site": "Mn", "mean": 2.61, "tensor": [[2.52, -0.33, 0], [0.33, 2.52, 0], [0, 0, 2.8]]}, {"site": "W", "mean": 4.29, "tensor": [[4.18, 0.28, 0], [-0.28, 4.18, 0], [0, 0, 4.51]]}, {"site": "F", "mean": -1.15, "tensor": [[-1.17, -0.51, 0.62], [-0.53, -1.07, 0.53], [0.6, 0.51, -1.22]]}]}, "structure": {"cell": {"a": 5.205, "c": 14.66}, "sites": [["Mn", "3a", 0, 0, 0], ["W", "3b", 0, 0, 0.5], ["F", "18f", 0.0149, 0.38, 0.248]], "relaxed_in": "r²SCAN+U (U = 1.7 eV on Mn and 3 eV on W)", "starting_structure": "a calculated one from the Alexandria database"}, "ground_state": {"method": "r²SCAN+U", "program": "dft", "energy_above_hull_meV_per_atom": 0, "magnetic_order": "ferrimagnetic"}, "run_times": {"this_property": ["HSE06 single point (8 atoms, 50 k-points, spin-polarised): 37 s on 16 vCPUs (AMD EPYC).", "HSE06 DFPT permittivity and Born charges with their ground state (8 atoms, 50 k-points, further k-points of its own for the field's response, spin-polarised): 1.8 min on 16 vCPUs (AMD EPYC).", "Together these used 38 vCPU-minutes."]}}